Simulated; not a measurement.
{"formula": "C14H11ClN4O2S", "space_group": "P-1", "property": "band gap", "method": {"name": "HSE06, without phonons or spin–orbit coupling, but for the values that name the coupling", "program": "dft", "known_error": ""}, "notes": ["HSE06's band edges were sought on its k-mesh, at points where the ground state's bands lie at or near their edges, and where its own levels pointed to a narrower gap. So a place that symmetry doesn't fix is usually taken from those bands, and is only rough.", "Coordinates of k are in the reciprocal axes of the conventional cell."], "values": {"band_gap_eV": 2.95, "gap_type": "indirect, but nearly direct", "valence_top_at": "near k = (0.31, −0.11, 0.13)", "conduction_bottom_at": "zone-boundary point k = (0.5, −0.5, 0)", "least_direct_gap_eV": 2.97, "least_direct_gap_at": "zone-boundary point k = (0.5, −0.5, 0)", "band_gap_with_spin_orbit_eV": 2.95}, "structure": {"cell": {"a": 7.63, "b": 9.041, "c": 11.112, "alpha": 98.13, "beta": 94.86, "gamma": 115.12}, "sites": [["C", "2i", 0.0477, 0.0287, 0.2821], ["C", "2i", 0.0843, 0.2685, 0.431], ["C", "2i", 0.1123, 0.8101, 0.5614], ["C", "2i", 0.1484, 0.051, 0.7085], ["C", "2i", 0.1505, 0.5558, 0.8627], ["C", "2i", 0.165, 0.1881, 0.3522], ["C", "2i", 0.1515, 0.7075, 0.8601], ["C", "2i", 0.2324, 0.9721, 0.6302], ["C", "2i", 0.2302, 0.5248, 0.9707], ["C", "2i", 0.2348, 0.8355, 0.9651], ["C", "2i", 0.3061, 0.3561, 0.0772], ["C", "2i", 0.3089, 0.6553, 0.0772], ["C", "2i", 0.3128, 0.8115, 0.0723], ["C", "2i", 0.3766, 0.4837, 0.1856], ["H", "2i", 0.1097, 0.967, 0.2205], ["H", "2i", 0.0924, 0.729, 0.776], ["H", "2i", 0.1776, 0.7471, 0.5035], ["H", "2i", 0.1751, 0.393, 0.4842], ["H", "2i", 0.2382, 0.1747, 0.763], ["H", "2i", 0.2368, 0.9551, 0.9598], ["H", "2i", 0.3129, 0.2391, 0.079], ["H", "2i", 0.3777, 0.9104, 0.1531], ["H", "2i", 0.5094, 0.161, 0.6787], ["H", "2i", 0.4906, 0.9807, 0.5894], ["H", "2i", 0.484, 0.5603, 0.3701], ["O", "2i", 0.4552, 0.1862, 0.249], ["O", "2i", 0.4704, 0.6559, 0.5367], ["N", "2i", 0.2345, 0.3769, 0.9732], ["N", "2i", 0.3795, 0.6297, 0.1844], ["N", "2i", 0.4246, 0.0517, 0.619], ["N", "2i", 0.4531, 0.4655, 0.2973], ["S", "2i", 0.4124, 0.2877, 0.3421], ["Cl", "2i", 0.0539, 0.4016, 0.7316]], "relaxed_in": "r²SCAN+rVV10", "starting_structure": "a measured one from the Crystallography Open Database"}, "ground_state": {"method": "r²SCAN+rVV10", "program": "dft", "energy_above_hull_meV_per_atom": 272, "band_gap_eV": 2.15, "magnetic_order": "none"}, "notes_on_the_results": {"notes": ["At their nearest, the two edges' k-points lie 0.30 Å⁻¹ apart.", "Spin–orbit coupling doesn't change the gap in r²SCAN on this structure, and so is taken not to change HSE06's.", "The remaining notes are on the crystal's structure and ground state.", "Its volume ends 6% smaller than in the measured structure from which it began. The calculation leaves out thermal and zero-point expansion."]}, "run_times": {"this_property": ["HSE06 single point with band energies (66 atoms, 18 k-points, bands at 7 k-points): 55 s on 32 vCPUs (Intel Xeon).", "r²SCAN single point, 2 runs (66 atoms): 5 s (18 k-points) and 12 s (60 k-points) on 16 vCPUs (AMD EPYC).", "r²SCAN single point with band energies, 2 runs (66 atoms, 18 k-points): 14 s (bands at 60 k-points) and 16 s (bands at 78 k-points) on 16 vCPUs (AMD EPYC).", "r²SCAN+SOC single point with band energies (66 atoms, 18 k-points, with a search for the band edges over many further k-points): 41 s on 16 vCPUs (Intel Xeon).", "Together these used 53 vCPU-minutes.", "Of these, the runs added for a study of the band edges with spin–orbit coupling (methods run: r²SCAN, r²SCAN+SOC) used 23 vCPU-minutes.", "A calculation may also rest on runs that weren't added for it."]}}